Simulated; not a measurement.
{"formula": "Na2Se", "space_group": "Fm-3m", "property": "point defect", "of": {"defect": "interstitial Cu"}, "method": {"name": "HSE06 supercell at one k-point, with the atoms held where r²SCAN+rVV10 left them after a search in PBEsol, and corrected for its size", "program": "VASP 6.6.1, with our DFT code for the band gap and the permittivities, and pydefect 0.10.1 for the correction"}, "notes": ["Charges from +3 to −1 were calculated, in a supercell of 48 atoms whose images lie 11.7 Å apart. There, at one mean-value k-point, away from Γ, VASP relaxed 14 defect structures with PBEsol, and then, with r²SCAN+rVV10, the best at each charge that the defect held. A relaxation stops, often at its first step in the second functional, once it is predicted to gain under 4 meV more in the first or 8 meV in the second, and that gain is counted. One that runs out of steps may have up to 50 meV left. The size correction (after Kumagai and Oba) uses a static permittivity of 6.3.", "VASP then ran HSE06 on five of the defect's structures and on the perfect cell, with the atoms held. Those are the states that were stable in r²SCAN or might become so, with any other spin that lay lowest in PBEsol but that neither of the two could hold, and the hybrid hasn't tested any other charge. The valence-band top is the perfect cell's highest level, moved by r²SCAN's step from its k-point to the true top, and the gap of 3.0 eV is HSE06's by our DFT code.", "Where Cu has a partly filled d or f shell, its levels are less sure, since its structures and spins come from semilocal functionals, and a hybrid too can misplace such a shell.", "The remaining notes are on the crystal's structure and ground state.", "The gap in r²SCAN+rVV10 is typically 20 to 30% too narrow, by our tests."], "caution": "Some of these results are doubtful; see the notes after them.", "structure": {"cell": {"a": 6.751}, "sites": [["Na", "8c", 0.25, 0.25, 0.25], ["Se", "4a", 0, 0, 0]], "relaxed_in": "r²SCAN+rVV10", "starting_structure": "a measured one from the Crystallography Open Database"}, "values": {"host_band_gap_eV": 3.04, "stable_charges": null, "transition_levels": [{"charges": "+2/+1", "above_valence_band_eV": 0.41, "below_conduction_band_eV": 2.63}, {"charges": "+1/0", "above_valence_band_eV": null, "below_conduction_band_eV": null}, {"charges": "0/-1", "above_valence_band_eV": null, "below_conduction_band_eV": null}]}, "ground_state": {"method": "r²SCAN+rVV10", "program": "our DFT code", "energy_above_hull_meV_per_atom": 0, "magnetic_order": "none"}, "notes_on_the_results": {"notes": ["As the Fermi level rises through the gap, the defect's charge seems to go from +2 to +1, then 0, then −1. (+2/+1) lies 0.41 eV above the valence-band top and 2.63 eV below the conduction-band bottom. (+1/0) isn't settled: at a charge of 0, the study in r²SCAN, with self-interaction taken out, traps its electron, and the hybrid binds it less than that study does, and by under 0.6 eV if at all, on a structure from that study. Whatever that state's energy, the charges +1 and −1 cross 2.79 eV above the valence-band top and 0.25 eV below the conduction-band bottom, so the donor level is at least that deep. (0/−1) isn't settled: at a charge of 0, the study in r²SCAN, with self-interaction taken out, traps its electron, and the hybrid binds it less than that study does, and by under 0.6 eV if at all, on a structure from that study. The charge of −1 may not be stable at all, since the state at a charge of 0 may lie lower.", "Counting from the valence-band top, the study from r²SCAN+rVV10's energies, in the same gap, has (+2/+1) at 0.49 eV; (+1/0) at 2.11 eV. That study's energy at a charge of 0 isn't plain r²SCAN's, whose self-interaction tends to spread a carrier. The trapped electron's energy is taken from its orbital, as calculated in the same structure without that carrier. Not all of that study's levels are settled.", "At a charge of +1, it has 2 Se at 2.33 Å and 2 Na at 2.52 Å. At a charge of +2, with one unpaired electron and 56% of the atoms' spin on one Cu, it has 3 Se at 2.37 to 2.43 Å, and one Na atom has moved 2.7 Å away from it. At a charge of −1, it has 8 Na at 2.87 Å.", "With self-interaction taken out, the study in r²SCAN traps an electron 0.93 eV from the conduction-band bottom, at a charge of 0. Methods can differ by half an eV or more on such a carrier, even on one structure.", "These further numbers aren't settled. A state at a charge of 0 isn't counted, since a carrier is bound less than in r²SCAN with its self-interaction taken out. If it is counted, then by HSE06's own states, at +2, +1, 0 and −1, (+1/0) lies 0.38 eV below the conduction-band bottom, and (0/−1) lies 0.13 eV below the conduction-band bottom.", "Each charge's spin was chosen at a k-point that splits degenerate levels, and in PBEsol unless another came close there, so a higher one may be the true one. At a charge of +2 it has pushed one Na so far that it may have taken that atom's site, and left that atom as the interstitial. The two may then cost less apart. Only the nearest neighbours are listed, so longer bonds may be left out.", "No starting structure put a second electron into the first one's distortion, so a state with two may lie lower than any here, which would deepen its level or add one.", "HSE06 often makes so wide a gap too narrow, by a few tenths of an eV or, in the widest, by over 2 eV, so levels may lie further from one edge or both than is given, and one just inside the true gap may be missed.", "The remaining notes are on the crystal's structure and ground state.", "Learned potentials relaxed some other structures of this formula and put them higher, and DFT didn't calculate them, so one may still be lower."], "on_the_method": {"known_error": "This sort of defect wasn't checked systematically, but donors' levels deeper than 0.1 eV were 0.3 eV from measured ones on average, and anion vacancies' 0.5 eV."}}, "run_times": {"this_property": ["Our DFT code, r²SCAN single point, 2 runs (3 atoms): 4 s (5×5×5 k-mesh) and 5 s (8×8×8 k-mesh) on 4 vCPUs (AMD EPYC).", "Our DFT code, r²SCAN single point with band energies, 2 runs (3 atoms, 5×5×5 k-mesh): 5 s (bands at 9 k-points) and 6 s (bands at 47 k-points) on 4 vCPUs (AMD EPYC).", "Our DFT code, HSE06 single point with band energies (3 atoms, 5×5×5 k-mesh, bands at 1 k-point): 8 s on 16 vCPUs (AMD EPYC).", "Our DFT code, r²SCAN single point with band energies (3 atoms, 6×6×6 k-mesh, bands at 4 k-points): 6 s on 4 vCPUs (AMD EPYC).", "Our DFT code, r²SCAN DFPT Γ-point phonons, permittivity and Born charges with their ground state (3 atoms, 6×6×6 k-mesh, further k-points of its own for the field's response): 21 s on 4 vCPUs (AMD EPYC).", "pydefect, finite-size charge corrections, 23 runs: 2 to 3 s each on 4 vCPUs (AMD EPYC), summing to 48 s.", "Its runs, timed or not, include those on the perfect crystal, and the semilocal search for the defect's structures."]}}